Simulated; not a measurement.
{"formula": "AgGaTe2", "space_group": "I-42d", "property": "lattice thermal conductivity", "of": {"temperature_K": 300}, "method": {"name": "the phonons' Boltzmann equation with three-phonon, four-phonon and isotope scattering, and wave-like tunnelling between branches, on forces from r²SCAN+rVV10", "program": "The DFT code, phono3py 4.13 and FourPhonon 1.3, with our own scripts for the force constants", "known_error": "In our test of r²SCAN near 300 K on 44 crystals that are bonded in three dimensions, it lay typically 13% above single crystals' measured values and 50% above polycrystals', and one in ten was off by a factor of 2."}, "notes": ["The conductivity is a mean over directions, for the perfect lattice as it is at 0 K, whether or not that survives to this temperature.", "The strongest bonds set the cubic forces' share, which says little of a loosely held atom.", "The carriers' medians are weighted by the heat that each mode carries, and that of the free path needn't be the product of the other two. These medians follow whichever modes still carry the heat, so more scattering can raise them.", "Branches are counted from the lowest at each wavevector.", "The phonons' mesh has 1,210 wavevectors, and a listed mode's share of the heat is that of all its equivalent wavevectors together. The modes nearest Γ also stand for the longer waves that the mesh misses, so their shares, and those of the lowest frequencies, depend on the mesh. The four-phonon rates are sampled at random, so the lifetime and share of a mode that is scattered mostly that way can be far off.", "Tunnelling between branches is in the conductivity, and is left out of the shares of the heat and of the medians. Tunnelling isn't calculated again for any figure in grains, with one isotope or without four-phonon scattering.", "The grains' walls are taken to scatter every phonon.", "Wavevectors q are in the reciprocal axes of the conventional cell.", "The values leave out spin–orbit coupling.", "The remaining notes are on the crystal's structure and ground state.", "r²SCAN+rVV10 puts Cu's and Ag's filled d levels too high, so such a compound's gap is typically 0.6 to 1.1 eV too narrow, and can close.", "With spin–orbit coupling a gap in r²SCAN+rVV10 is usually too narrow, so it needn't be nearer the real one than the gap without."], "caution": "Some of these results are doubtful; see the notes after them.", "structure": {"cell": {"a": 6.327, "c": 12.05}, "sites": [["Ag", "4a", 0, 0, 0], ["Ga", "4b", 0, 0, 0.5], ["Te", "8d", 0.2684, 0.25, 0.125]], "relaxed_in": "r²SCAN+rVV10", "starting_structure": "a measured one from the Crystallography Open Database"}, "values": {"conductivity_W_per_m_K": 1.6, "conductivity_by_axis_W_per_m_K": {"a": 1.6, "b": 1.6, "c": 1.5}, "isotopically_pure_conductivity_W_per_m_K": 1.6, "conductivity_in_100_nm_grains_W_per_m_K": 1.0, "lattice_thermal_diffusivity_mm2_per_s": 1.2, "isochoric_heat_capacity_MJ_per_m3_K": 1.33, "heat_carriers": {"median_free_path_nm": 43, "median_speed_km_per_s": 1.5, "median_lifetime_ps": 23, "percent_of_heat_capacity_that_carries_half_the_heat": 0.63}, "frequency_below_which_heat_is_carried_cm-1": {"50%": 22, "90%": 75}, "percent_of_heat_by_frequency_cm-1": {"0 to 10": 15, "10 to 20": 34, "20 to 30": 12, "30 to 40": 10, "40 to 50": 9, "50 to 60": 5, "60 to 70": 3, "70 to 80": 4, "80 to 90": 3, "90 to 100": 1, "over 100": 4}, "percent_of_heat_by_branch": {"1": 27, "2": 24, "3": 13, "4": 4, "5": 11, "6": 4, "7 to 24": 18}, "modes_that_carry_the_most_heat": [{"branch": 2, "at": "q = (1/11, 0, 0)", "equivalent_wavevectors": 4, "frequency_cm-1": 10, "speed_km_per_s": 1.9, "lifetime_ps": 240, "percent_of_heat": 6.0}, {"branch": 3, "at": "q = (0, 0, 1/5)", "equivalent_wavevectors": 2, "frequency_cm-1": 17, "speed_km_per_s": 3.1, "lifetime_ps": 120, "percent_of_heat": 4.5}, {"branch": 3, "at": "q = (1/11, 0, 0)", "equivalent_wavevectors": 4, "frequency_cm-1": 16, "speed_km_per_s": 3.3, "lifetime_ps": 57, "percent_of_heat": 4.0}, {"branch": 1, "at": "q = (1/11, 0, 1/5)", "equivalent_wavevectors": 8, "frequency_cm-1": 9, "speed_km_per_s": 1.3, "lifetime_ps": 160, "percent_of_heat": 3.3}, {"branch": 1, "at": "q = (1/11, 0, 0)", "equivalent_wavevectors": 4, "frequency_cm-1": 9, "speed_km_per_s": 1.8, "lifetime_ps": 150, "percent_of_heat": 3.2}, {"branch": 2, "at": "q = (1/11, 0, 1/5)", "equivalent_wavevectors": 8, "frequency_cm-1": 14, "speed_km_per_s": 1.8, "lifetime_ps": 76, "percent_of_heat": 3.1}, {"branch": 1, "at": "q = (1/11, 1/11, 1/5)", "equivalent_wavevectors": 8, "frequency_cm-1": 12, "speed_km_per_s": 1.4, "lifetime_ps": 120, "percent_of_heat": 2.4}, {"branch": 2, "at": "q = (1/11, 1/11, 1/5)", "equivalent_wavevectors": 8, "frequency_cm-1": 14, "speed_km_per_s": 1.5, "lifetime_ps": 93, "percent_of_heat": 2.3}], "heat_capacity_weighted_anharmonic_linewidth_percent_of_frequency": 3.3, "cubic_forces_at_classical_thermal_displacements_percent_of_harmonic": 23, "four_phonon_percent_of_heat_carrying_phonons_scattering": 27, "tunnelling_percent_of_conductivity": 6}, "measured": ["The measured thermal conductivity of the lattice is 1.94 W/(m K), at room temperature, by the laser flash method, on a dense polycrystal (Charoenphakdee et al., Materials Transactions, 2009).", "Defects scatter too, so a real sample's value tends to lie below a perfect crystal's.", "Measured: thermal conductivity 1 W/(m K) (chalcopyrite, 300 K).", "Measured: thermal conductivity 1.7 W/(m K) (polycrystal, 300 K)."], "ground_state": {"method": "r²SCAN+rVV10", "program": "dft", "energy_above_hull_meV_per_atom": 0, "magnetic_order": "none"}, "notes_on_the_results": {"notes": ["The force constants were fitted to the forces in 140 randomly displaced supercells, without the long-range forces of Born charges, which couldn't be calculated.", "The conductivity would be 45% higher without four-phonon scattering, and 1% lower in the relaxation-time approximation.", "Our own correction for the longest sound waves, which phono3py's mesh samples poorly, gives 14% of the conductivity.", "A separate calculation of its harmonic spectrum, by frozen waves, found no imaginary mode at its own wavevectors.", "The remaining notes are on the crystal's structure and ground state.", "Learned potentials relaxed some other structures of this formula and put them higher, and DFT didn't calculate them, so one may still be lower."]}, "run_times": {"this_property": ["Drawing of randomly displaced supercells: 1 s on 4 vCPUs (Intel Xeon).", "r²SCAN+rVV10 single point, 128 runs: from 15 s (24 atoms, 12 k-points) to 84 s (40 atoms, 16 k-points) on 16 vCPUs, summing to 77 min.", "r²SCAN+rVV10 single point, 16 runs (24 atoms, 9 k-points): 38 to 55 s each on 4 vCPUs (AMD EPYC), summing to 12 min.", "r²SCAN DFPT permittivity and Born charges with their ground state (8 atoms, 147 k-points, 320-point k-mesh for the field's response in a reduced basis): 4.3 min on 16 vCPUs (Intel Xeon).", "r²SCAN DFPT permittivity and Born charges with their ground state (8 atoms, 800 k-points, 1,920-point k-mesh for the field's response in a reduced basis): 15 min on 32 vCPUs (Intel Xeon).", "phono3py and FourPhonon, phonon Boltzmann transport with three-phonon scattering and randomly sampled four-phonon processes, after a fit of force constants to given forces (8 atoms, 1,210 three-phonon q-points): 2.6 min on 16 vCPUs (Intel Xeon).", "Together these used 31 vCPU-hours."]}}